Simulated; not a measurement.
{"formula": "Zr2NbTe6", "space_group": "C2/m", "property": "magnetic ground state among collinear orders", "method": {"name": "r²SCAN+rVV10", "program": "dft", "known_error": "On metals with no moment on V to Ni or in an f shell in our tests, it told rightly whether a magnet has a net moment or is an antiferromagnet in 4 of 7, gave moments to 7 of 18 that have no magnetic order, and made weak magnets' moments several times too large. Its competing phases and elements may have used any of our builds. Put on one zero, their energies agreed within 0.13 meV per atom in nine of ten, but about one magnetic run in fifty ended in another state."}, "notes": ["The moments are spins alone, and a site's is that within a sphere whose radius is about 0.4 of its atom's shortest bond.", "The values with spin–orbit coupling rest on a further run, with no atom moved and the spins started along c. All the others leave it out."], "caution": "Some of these results are doubtful; see the notes after them.", "structure": {"cell": {"a": 17.919, "b": 3.869, "c": 8.335, "beta": 109.04}, "sites": [["Zr", "4i", 0.3353, 0, 0.6709], ["Nb", "2a", 0, 0, 0], ["Te", "4i", 0.1657, 0, 0.0736], ["Te", "4i", 0.1642, 0, 0.5871], ["Te", "4i", 0.4958, 0, 0.2452]], "relaxed_in": "r²SCAN+rVV10", "starting_structure": "a calculated one from the Alexandria database"}, "values": {"magnetic_order": "antiferromagnetic", "kind_of_order_is_decided_in_this_method": false, "net_moment_μB_per_formula_unit": 0.0, "site_moments_μB": {"Zr": [0.03, -0.03], "Nb": [0.33, -0.33]}, "with_spin_orbit": {"sizes_of_spin_moments_μB": {"Nb": 0.41}}, "without_it_on_the_same_k_points": {"sizes_of_spin_moments_μB": {"Nb": 0.37}}, "list_of_orders": [{"order": "the ground state's order (spins opposed in none of the Nb–Nb pairs at 3.87 Å, none at 8.31 Å and all at 9.19 Å)", "energy_meV_per_magnetic_atom": -11.1}, {"order": "spins opposed in none of the Nb–Nb pairs at 3.87 Å, all at 8.31 Å and none at 9.19 Å", "energy_meV_per_magnetic_atom": -9.8}, {"order": "no moments", "energy_meV_per_magnetic_atom": 0}]}, "ground_state": {"method": "r²SCAN+rVV10", "program": "dft", "energy_above_hull_meV_per_atom": 48}, "notes_on_the_results": {"notes": ["By their coarse meshes of k-points, the list's energies can be several meV off.", "The magnetic order is undecided, since the lowest states are too close to rank with confidence. The values are for one of them. Spins are parallel out to 8.34 Å, and opposed in all of the Nb–Nb pairs at 9.17 Å and in none at 9.19 Å. The spins form alternating (100) layers, 8.5 Å apart. Only some starts reach its moments, and DFT often gives such a metal moments that the real one lacks, so this one's may not be real.", "This is the lowest state found from eight collinear starts. The list's distances and energies, per Nb, are from rougher runs with fewer k-points, on the structure relaxed from parallel spins. With the two compared states relaxed and with the full k-points, this state lies 1.9 meV per Nb below the state without moments."]}}